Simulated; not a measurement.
{"formula": "Mg2PtSi", "space_group": "P6_3/mmc", "property": "plasma frequency and Fermi velocity", "method": {"name": "r²SCAN", "program": "The DFT code and BoltzTraP2 26.3.1", "known_error": "In our tests on 28 metals, its plasma frequencies missed the measured ones by 13% in the median and were mostly too high, most of all in the magnets Fe and FeSn, at 1.7 and 2.6 times the measured."}, "notes": ["BoltzTraP2 interpolated the bands from 135 irreducible k-points. The sums over the Fermi surface are at 300 K, without spin–orbit coupling. The plasma frequency is Drude's, unscreened. All electrons are taken to have one mean free path λ, which isn't calculated. Correlations that make electrons heavier are left out."], "values": {"plasma_frequency_eV": 4.66, "rms_fermi_velocity_1e5_m_per_s": 8.36, "resistivity_times_mean_free_path_1e-16_ohm_m2": 20.2, "lowest_plasma_frequency_eV": 2.53, "highest_plasma_frequency_eV": 5.42, "resistivity_times_mean_free_path_along_best_axis_1e-16_ohm_m2": 15.3, "resistivity_times_mean_free_path_along_worst_axis_1e-16_ohm_m2": 55.7}, "structure": {"cell": {"a": 4.276, "c": 8.515}, "sites": [["Mg", "4f", "1/3", "2/3", 0.5851], ["Pt", "2c", "1/3", "2/3", 0.25], ["Si", "2b", 0, 0, 0.25]], "relaxed_in": "r²SCAN", "starting_structure": "a measured one from the Crystallography Open Database"}, "ground_state": {"method": "r²SCAN", "program": "dft", "energy_above_hull_meV_per_atom": 0, "magnetic_order": "none"}, "notes_on_the_results": {"notes": ["The plasma frequency is 5.42 eV in the ab plane and 2.53 along c, with a root mean square of 4.66.", "The resistivity times λ is 15.3 × 10⁻¹⁶ Ω m² in the ab plane and 55.7 along c, with a harmonic mean of 20.2."]}, "run_times": {"this_property": ["r²SCAN single point with band energies, 2 runs (8 atoms, 405 k-points): 5 s (bands at 64 k-points) and 8 s (bands at 135 k-points) on 4 vCPUs (AMD EPYC).", "r²SCAN single point with band energies (8 atoms, 405 k-points, bands at 320 k-points): 8 s on 16 vCPUs (AMD EPYC).", "BoltzTraP2, band interpolation and Boltzmann transport, 2 runs (8 atoms, 6 bands): 13 s (64 irreducible k-points) and 18 s (135 irreducible k-points) on 4 vCPUs (Intel Xeon).", "Together these used 5.1 vCPU-minutes."]}}